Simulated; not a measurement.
{"formula": "AgMgGaF6", "space_group": "P-31c", "property": "point defect", "of": {"defect": "O on F's site"}, "method": {"name": "r²SCAN supercell at one k-point, searched from several starting structures in PBEsol, corrected for its size, and set against HSE06's band edges", "program": "VASP 6.6.1, with our DFT code for the band edges and the permittivity, and pydefect 0.10.1 for the correction", "known_error": "Twenty-four acceptors' levels were 0.26 eV from measured ones on average, and mostly too deep; formation energies were 0.5 eV off for Schottky and Frenkel pairs, nearly all in halides, and a like calculation of neutral oxygen vacancies was 0.8 eV off."}, "notes": ["Charges from +1 to −1 were calculated, in a supercell of 72 atoms whose images lie 10.3 Å apart. There, at one mean-value k-point, away from Γ, VASP relaxed eight defect structures with PBEsol, and then, with r²SCAN, the best at each charge that the defect held. A relaxation stops, often at its first step in the second functional, once it is predicted to gain under 4 meV more in the first or 8 meV in the second, and that gain is counted. One that runs out of steps may have up to 50 meV left. The size correction (after Kumagai and Oba) uses a static permittivity of 5.6.", "Only the nearest neighbours are listed, so longer bonds may be left out.", "The remaining notes are on the crystal's structure and ground state.", "r²SCAN puts Cu's and Ag's filled d levels too high, so such a compound's gap is typically 1 to 2 eV too narrow, and can close."], "caution": "Some of these results are doubtful; see the notes after them.", "values": {"stable_charges": null, "transition_levels": null, "formation_energy_with_fermi_level_at_valence_band_top_eV": null, "formation_energy_with_fermi_level_in_mid_gap_eV": null}, "structure": {"cell": {"a": 5.202, "c": 10.284}, "sites": [["Ag", "2b", 0, 0, 0], ["Mg", "2c", "1/3", "2/3", 0.25], ["Ga", "2d", "2/3", "1/3", 0.25], ["F", "12i", 0.0132, 0.3806, 0.6482]], "relaxed_in": "r²SCAN", "starting_structure": "a calculated one from the Alexandria database"}, "ground_state": {"method": "r²SCAN", "program": "our DFT code", "energy_above_hull_meV_per_atom": 28, "magnetic_order": "none"}, "notes_on_the_results": {"notes": ["The band edges are HSE06's, by our DFT code, 4.6 eV apart. Aligned by the mean electrostatic potential, HSE06's valence-band top lies 1.13 eV below r²SCAN's, and its conduction-band bottom 0.55 eV above r²SCAN's, whose gap is 2.88 eV with the supercell's settings. Unless it is said below, a deep level stays put while those edges move, so its depth changes by that edge's shift.", "The defect's levels aren't settled, since at a charge of +1 a run didn't finish or didn't settle.", "The study goes on without counting those runs of the defect, so none of the numbers below is settled. As the Fermi level rises through the gap, the defect's charge goes from 0 to −1. (0/−1) lies 2.08 eV above the valence-band top and 2.48 eV below the conduction-band bottom. A missing state could only deepen the acceptor level.", "At a charge of −1, it has 1 Ga at 1.79 Å, 1 Mg at 1.92 Å and 1 Ag at 2.18 Å, where F had 1 Ga at 1.90 Å, 1 Mg at 1.99 Å and 1 Ag at 2.47 Å. At a charge of 0, with one unpaired electron and 85% of the atoms' spin on one O and one Ag, it has 1 Ga at 1.88 Å, 1 Mg at 2.03 Å and 1 Ag at 2.08 Å, where F had 1 Ga at 1.90 Å, 1 Mg at 1.99 Å and 1 Ag at 2.47 Å.", "Formation energy, not settled: 1.58 eV with the Fermi level in mid-gap (1.78 eV at the valence-band top and −0.70 eV at the conduction-band bottom), under the conditions of growth that favour the defect most, with chemical potentials, counted from the elements at 0 K, of −1.10 eV for O and −2.47 eV for F, in equilibrium with O₂ gas at 1000 K and 1 bar, solid GaF₃ from the Materials Project, solid MgF₂ from the Materials Project, solid Ag₂MgGaF₇ (structure by analogy) and solid Ag₂F from the Materials Project. Where the energy is below zero, the defect would form until it had moved the Fermi level. These energies put the crystal 28 meV per atom above its competing phases of other formulas, which is within the functional's error, so it is taken as level with them, which narrows the chemical potentials' range or fixes them.", "At a charge of 0 the defect can capture an electron from the conduction-band bottom, which frees 2.48 eV. Its luminescence isn't settled, since its levels aren't, so these numbers are only for information. The atoms then move, by 2.4 amu^½ Å in mass-weighted distance, and give 1.04 eV to phonons, so the emission peaks at 1.43 eV. Of that relaxation, 0.49 eV is the correction for the cell's size, mostly for the ions' polarisation beyond it. The motion and its forces are only those within the cell. By the forces that set off that motion, the phonons' mean energy is 60 meV, and so the Huang–Rhys factor is 17. That makes the band 0.59 eV wide at half its height in the cold, and 0.65 eV at 300 K. The two states' parabolas cross 0.49 eV up, which is the classical barrier to capture without light. Any error in HSE06's gap passes into these energies.", "At a charge of +1 at least one starting structure didn't settle, or rearranged the whole cell, and is left out."]}, "run_times": {"this_property": ["Our DFT code, r²SCAN single point, 2 runs (18 atoms): 8 s (48 k-points) and 14 s (196 k-points) on 4 vCPUs (AMD EPYC).", "Our DFT code, HSE06 single point with band energies (18 atoms, 48 k-points, bands at 2 k-points): 78 s on 16 vCPUs (Intel Xeon).", "Our DFT code, r²SCAN single point with band energies (18 atoms, 108 k-points, bands at 4 k-points): 12 s on 4 vCPUs (AMD EPYC).", "Our DFT code, r²SCAN DFPT Γ-point phonons, permittivity and Born charges with their ground state (18 atoms, 75 k-points, further k-points of its own for the field's response): 42 s on 16 vCPUs (AMD EPYC).", "pydefect, finite-size charge corrections, 9 runs: 1 to 2 s each on 4 vCPUs, summing to 15 s.", "Its runs, timed or not, include those on the perfect crystal, and any on an element, but not those behind its hull of competing phases."]}}